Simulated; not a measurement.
{"molecule": "AlH2(SiMe3)", "what": "The cross section and rate for the ionisation of dihydrido(trimethylsilyl)aluminium by electrons, with its polarisability, in the gas", "formula": "C3H11AlSi", "ligands": {"SiMe3": "trimethylsilyl"}, "about": "Each species is calculated as one molecule in vacuum, in its lowest form found. Molecules are chosen to fill series, and some have never been made.", "series": ["The ions of MH2(SiMe3), in the gas", "The ions of Al(SiMe3)X2, in the gas", "The ions of AlH2X, in the gas"], "method": {"structure": "The lowest form found of the neutral, a singlet, from starts that the learned potential OrbMol-v2 proposed. It was relaxed in ωB97X-D3(BJ), in PySCF.", "cross_section": "The binary-encounter-Bethe (BEB) model of Kim and Rudd (Phys. Rev. A 50, 3954), a formula with no fitted constant, on the binding and kinetic energies of Hartree–Fock orbitals from PySCF 2.15.1. Those are in def2-TZVP. The level with the largest share (96%) of the orbital that ωB97X-D3(BJ)'s ion lacks is moved to ωB97M-V's vertical ionisation energy, as is any that lies above that, and the others keep Hartree–Fock's energies, which are often too deep. The rates depend strongly on those levels, so they're rougher than the peak. It's the total over all the ions that a collision gives, but leaves out excitation followed by autoionisation. Orbitals of like energies are listed together. Atoms beyond Ne have that basis uncontracted, and SBKJC core potentials, after Huo and Kim (Chem. Phys. Lett. 319, 576). Ionisation from those cores is left out.", "on_G₀W₀'s_levels": "The same sum, on ωB97X-D3(BJ)'s orbitals in that basis, with their binding energies from PySCF's G₀W₀ (density-fitted, by analytic continuation), and with no level moved. Each estimates a band of the photoelectron spectrum, without spin–orbit coupling, though beyond about 20 eV a real band often breaks up into satellites. Levels that DFT puts deeper than 40 eV only keep DFT's energies, and are marked so. A level's make-up is Löwdin's, in the free atoms' orbitals.", "dipole_and_polarisability": "ωB97M-V without its VV10 term, in PySCF, with all electrons in x2c-TZVPPall and diffuse functions. The polarisability is the electronic part alone, from the dipole in small static fields."}, "checks_against_measurements": ["On 13 measured peak cross sections of main-group molecules (etchants, CO2 and halides of Si, Ga, Ge and Sn), BEB on Hartree–Fock's levels is off by a mean of 1.54 Å² (20.6%), and it misses the limits that were set beforehand (20% in values, 50% in their differences, and 85% of those with the right sign). Its mean signed error is -9.8%, and its largest is 3.71 Å². Its differences between related molecules are 38% off, and 10 of the 11 that are clearly not zero have the right sign. On those 13, BEB on G₀W₀'s levels is off by 22.7%, and misses the limits too. On 7 more (alcohols, oxides of nitrogen and C2H2), which are too few to judge, the two are off by 12.5% and 20.6%, or 16.1% and 19.5% with a rough value for SiMe4.", "The rates, and the cross sections away from the peak, aren't checked.", "On 240 measured photoelectron bands up to 20 eV, of 50 small closed-shell molecules with no metal (matched in order), G₀W₀ is off by a mean of 0.24 eV (1.6%) and at most 1.0 eV, which passes the limit of 3% that was set beforehand. On 58 measured first bands of closed shells, many with heavy atoms, G₀W₀ is off by a mean of 0.15 eV (1.3%) and at most 0.5 eV, which passes the limit of 3% that was set beforehand. Radicals' aren't checked.", "On 16 measured polarisabilities (of hydrides, halides, three metallocenes and OsO4), ωB97M-V is off by a mean of 0.31 Å³ (3.6%), which passes the limit of 6% that was set beforehand, as do its trends. It had no case like this one, so this counts as unchecked."], "vertical_ionisation_energy_eV": {"ωB97M-V": 8.8, "PBE0-D3(BJ)": 8.6, "r²SCAN-D4": 8.5, "B2GP-PLYP-D3(BJ)": 8.73, "CCSD(T)": 8.88}, "Hartree–Fock_orbitals_[binding_eV,kinetic_eV,electrons]": [[9.3, 16.6, 2, "moved to the ionisation energy"], [11.3, 15.2, 2], [11.7, 26.8, 4], [14.4, 12.4, 2], [14.6, 25.9, 6], [15.2, 23.9, 4], [15.6, 21.0, 2], [17.2, 16.5, 2], [25.0, 33.0, 4], [26.2, 28.3, 2], [304.8, 435.9, 6]], "BEB_cross_section_Å²": {"10 eV": 0.312, "12 eV": 0.962, "15 eV": 2.71, "20 eV": 6.85, "30 eV": 12.2, "50 eV": 15.9, "70 eV": 16.3, "100 eV": 15.3, "200 eV": 11.6, "500 eV": 6.56, "1000 eV": 3.92}, "its_peak": {"eV": 64, "Å²": 16.3}, "BEB_rate_coefficient_for_Maxwellian_electrons_m³_per_s": {"kT = 2 eV": {"value": 5.5e-16, "with_the_methods'_highest_and_lowest_ionisation_energies": [5.3e-16, 6.4e-16]}, "kT = 3 eV": {"value": 4.1e-15, "with_the_methods'_highest_and_lowest_ionisation_energies": [4e-15, 4.4e-15]}, "kT = 5 eV": {"value": 2.5e-14, "with_the_methods'_highest_and_lowest_ionisation_energies": [2.5e-14, 2.6e-14]}, "kT = 10 eV": {"value": 1.2e-13, "with_the_methods'_highest_and_lowest_ionisation_energies": [1.2e-13, 1.3e-13]}}, "on_G₀W₀'s_levels": {"G₀W₀_levels_[binding_eV,kinetic_eV,electrons,make-up]": [[9.1, 17.2, 2, "32% Si 3p, 26% Al 3p"], [10.9, 16.7, 2, "53% H 1s, 24% Al 3p"], [11.0, 28.6, 2, "68% C 2p"], [11.1, 24.8, 2, "52% C 2p, 23% H 1s"], [13.6, 27.3, 2, "58% C 2p, 40% H 1s"], [13.8, 20.2, 2, "42% H 1s, 39% C 2p"], [13.8, 22.8, 4, "48% C 2p, 40% H 1s"], [14.4, 24.2, 4, "59% C 2p, 34% H 1s"], [14.7, 20.4, 2, "50% C 2p, 30% H 1s"], [15.8, 16.4, 2, "42% C 2p, 26% Si 3s"], [22.0, 33.8, 4, "52% C 2s, 38% H 1s"], [22.9, 28.3, 2, "48% C 2s, 32% H 1s"], [278.9, 435.5, 6, "99% C 1s", "DFT's"]], "BEB_cross_section_Å²": {"10 eV": 0.217, "12 eV": 1.08, "15 eV": 3.24, "20 eV": 7.84, "30 eV": 13.6, "50 eV": 17.4, "70 eV": 17.7, "100 eV": 16.6, "200 eV": 12.5, "500 eV": 7.03, "1000 eV": 4.19}, "its_peak": {"eV": 63, "Å²": 17.8}, "BEB_rate_coefficient_for_Maxwellian_electrons_m³_per_s": {"kT = 2 eV": 5.8e-16, "kT = 3 eV": 4.5e-15, "kT = 5 eV": 2.8e-14, "kT = 10 eV": 1.4e-13}, "agreement": "Its first level, at 9.07 eV, is 3% above ωB97M-V's vertical ionisation energy. Its peak is 9% above that on Hartree–Fock's levels, and its rate at kT = 3 eV is 11% above theirs."}, "in_ωB97M-V": {"dipole_moment_D": 1.12, "mean_polarisability_Å³": 15.0}, "atoms_in_ωB97X-D3(BJ)_Å": "Al 0.000 0.000 0.000; H -0.401 -0.467 -1.472; H -1.201 0.183 1.035; C 3.389 0.853 -0.829; Si 2.332 0.375 0.654; C 3.038 -1.210 1.394; C 2.460 1.733 1.952; H 4.441 0.986 -0.527; H 3.047 1.797 -1.282; H 3.357 0.076 -1.610; H 4.087 -1.052 1.696; H 3.021 -2.041 0.670; H 2.477 -1.528 2.287; H 2.098 2.699 1.565; H 1.867 1.489 2.847; H 3.508 1.869 2.267", "run_times": ["ωB97X-D3(BJ) relaxations of a neutral species, with its vibrations, and its single points in four functionals and with spin–orbit coupling, and its ions at that structure, its Hartree–Fock orbitals and its dipole in small fields, in PySCF (16 atoms): 504 s on 4 vCPUs (AMD EPYC).", "ωB97X-D3(BJ) single points of a neutral and its cation, with the neutral's Hartree–Fock orbitals and G0W0 levels, in PySCF (16 atoms): 111 s on 4 vCPUs (Intel Xeon)."]}